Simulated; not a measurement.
{"formula": "SrSi", "space_group": "Cmcm", "property": "orbital make-up of the electronic states", "method": {"name": "r²SCAN, with Löwdin's projections of the states", "program": "our DFT code", "known_error": "In our tests on 61 crystals, our DFT code and VASP agreed within 0.05 eV on a centre and 1 point on a share nine times in ten, but another choice of orbitals often changes a share by 10 to 60% of itself, and typically moves a centre by 0.1 eV, or by 0.3 for an early metal's d and 0.7 for a metal's p."}, "notes": ["Our DFT code projects the states on free atoms' orbitals, made orthogonal by Löwdin's method, and our own script averages over energy, so counts and shares are approximate.", "A shell's centre is the mean energy of the middle 80% of its filled states, over all its element's atoms, and its marks are the means around their 10% and 90% points. Its count includes its share of the bonds, so a formally empty shell has one too.", "Energies are from the Fermi level, and states are counted down to −17 eV. A shell may have gaps between its marks, so its centre is a mean and needn't be a level. Weight in a distant band can pull a mark far out, and the centre too.", "Densities of states are of both spins, and are converged to about 5%, except beside narrow peaks and in dips. Those at the Fermi level are averaged over about 0.1 eV, so beside a steep edge they take in its tail.", "The rest of the states lies in shells that aren't named, such as most elements' outer s, or in no orbital, as between the atoms. Most metals' empty p shells aren't projected on, so their neighbours' counts and shares take in part of that weight.", "The empty d shell of Sr is projected on for the shares, and not for the counts.", "The d shell of Sr is wide enough to take in part of the neighbours' states, so its weight at the Fermi level can be too high.", "The remaining notes are on the crystal's structure and ground state.", "A crystal with this formula and space group has been made, but this one began from another, predicted structure, and needn't have the same arrangement of atoms."], "structure": {"cell": {"a": 4.82, "b": 13.698, "c": 6.746}, "sites": [["Sr", "4c", 0, 0.0485, 0.25], ["Sr", "4c", 0, 0.7748, 0.25], ["Si", "8f", 0, 0.4139, 0.0697]], "relaxed_in": "r²SCAN", "starting_structure": "a calculated one from the Alexandria database"}, "values": {"filled_shells": {"Si 3p": {"electrons_per_atom": 3.6, "centre_eV": -2.42, "lower_mark_eV": -5.8, "upper_mark_eV": -0.9}}, "states_at_the_fermi_level_per_eV_per_atom": 0.42, "mean_states_per_eV_per_atom_in_ranges_from_the_fermi_level": {"−1.5 to 0 eV": 0.42, "−0.3 to 0 eV": 0.36, "0 to 0.3 eV": 0.42, "0 to 1.5 eV": 0.5}, "shares_at_the_fermi_level_percent": {"Sr 4d": 60, "Si 3p": 26, "the rest": 14}, "states_at_the_fermi_level_per_eV_per_atom_of_its_element": {"Sr 4d": 0.5, "Si 3p": 0.22}}, "ground_state": {"method": "r²SCAN", "program": "our DFT code", "energy_above_hull_meV_per_atom": 20, "magnetic_order": "none"}, "notes_on_the_results": {"notes": ["Within 1.5 eV of the Fermi level the density of states, per eV and atom and averaged over about 0.1 eV, is highest (0.84) at −1.40 eV. It stays above half of that from −2.53 to −1.07 eV, which reaches beyond those 1.5 eV. Within 1.5 eV of the Fermi level it is lowest (0.25) at −0.45 eV.", "The remaining notes are on the crystal's structure and ground state.", "The crystal lies 20 meV per atom above another structure of this formula, a measured one (COD 1538529) in space group Cmcm too but with its atoms arranged differently."]}, "run_times": {"this_property": ["Our DFT code, r²SCAN single point with density of states, 2 runs (8 atoms, 384 k-points, 2,250-point k-mesh for the density of states): 35 to 38 s each on 16 vCPUs (Intel Xeon).", "Of these, the runs added for the analysis of the shells (methods run: r²SCAN) used 10 vCPU-minutes.", "Of these, the runs added for the analysis of the Fermi level (methods run: r²SCAN) used 9.3 vCPU-minutes.", "A calculation may also rest on runs that weren't added for it."]}}